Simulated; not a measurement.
{"formula": "MgRh5", "space_group": "Cm", "property": "Bader charges", "method": {"name": "r²SCAN, with Bader's analysis of the density", "program": "our DFT code", "known_error": "In our tests on over 100 crystals, our DFT code's and VASP's mean charges of an element differed by 0.01 e in the median, and by about 0.3 e at most, in perchlorates, where our DFT code's match a calculation with all the electrons."}, "notes": ["Sites are numbered by element in the order of the structure's list, and are given only where an element's atoms differ by 0.05 e or more.", "A Bader charge is not an oxidation state: in a salt it's usually smaller, and in an alloy it also counts how the atoms share the space.", "Our own script averages the atoms' charges, and gives any maximum of the density on a bond between two like atoms of a non-metal or metalloid to those atoms.", "Electrons between the atoms, as in an electride, count as an atom's unless the density has a maximum there."], "caution": "The crystal's structure or ground state is in some doubt; see the notes after the results.", "structure": {"cell": {"a": 9.786, "b": 2.728, "c": 6.528, "beta": 104.54}, "sites": [["Mg", "2a", 0, 0, 0], ["Rh", "2a", 0.0533, 0, 0.6098], ["Rh", "2a", 0.328, 0, 0.6659], ["Rh", "2a", 0.3808, 0, 0.2823], ["Rh", "2a", 0.6605, 0, 0.3331], ["Rh", "2a", 0.726, 0, 0.9498]], "relaxed_in": "r²SCAN", "starting_structure": "a calculated one from the Materials Project"}, "values": {"mean_charges_e": {"Mg": 1.59, "Rh": -0.32}, "charges_of_unlike_sites_e": {"Rh1": -0.17, "Rh2": -0.3, "Rh3": -0.29, "Rh4": -0.33, "Rh5": -0.5}, "mean_basin_volumes_Å3": {"Mg": 5.0, "Rh": 15.9}}, "ground_state": {"method": "r²SCAN", "program": "our DFT code", "energy_above_hull_meV_per_atom": 67, "magnetic_order": "ferromagnetic", "kind_of_order_is_decided_in_this_method": false}, "notes_on_the_results": {"notes": ["The remaining notes are on the crystal's structure and ground state.", "The magnetic order is undecided, since the lowest states are too close to rank with confidence. DFT often gives a metal weak moments that the real one lacks, so this one's may not be real."]}, "run_times": {"this_property": ["Our DFT code, r²SCAN single point with Bader charges (6 atoms, 1,152 k-points, spin-polarised): 92 s on 16 vCPUs (AMD EPYC)."]}}